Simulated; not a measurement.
{"fragment": "SiI2CH3", "formula": "SiCH3I2", "face": "tetragonal WSi₂(112)", "about": "Part of a network of reactions for the thermal atomic layer deposition of WSi2 on itself. The slab was cut from the crystal at rev-vdW-DF2's lattice (a = 3.226, c = 7.858 Å), and is 8.4 Å thick, with its lowest 57% of atoms held and Si outermost. In rev-vdW-DF2 it had the lowest surface energy of 19 endings of 9 low-index faces that aren't polar, each in its smallest cell, at chemical potentials midway between those of the film's equilibria with its two neighbouring solids. In rev-vdW-DF2's tests of this slab with Cl, CO and an adatom, a finer k-mesh than the energies' moved an energy of adsorption by up to 0.005 eV (0.3%), a wider cell (where the site was the same) by 0.04 eV (2.4%), and more held layers by 0.09 eV (5.5%), where the percentages are of those energies' mean size. Its outer atoms shift off their symmetric places, in patterns that lie within 0.02 eV a cell of one another. The film is taken to be this form of the crystal, though it may grow in another, or be amorphous.", "method": "Plane-wave PAW DFT. rev-vdW-DF2 made the structures and vibrations, from starts that learned potentials proposed, and r²SCAN+rVV10, optB88-vdW and RPBE are single points on those structures. optB88-vdW is close kin to rev-vdW-DF2, so their agreement shows little, and RPBE has no dispersion, so it binds large fragments too weakly. A star marks what is adsorbed. Each fragment is alone in its cell on a clean face, where a film that grows is crowded and rough. Energies are electronic, with no zero-point energy unless they say so. The slab is W24Si60, with its lowest 48 atoms held, in a cell of 1.24 nm² by 25 Å, with a dipole correction. Its k-mesh is 2×2 shifted for structures and 3×3 for energies, which are extrapolated from a Gaussian smearing of 0.2 eV. Each energy had a search for lower electronic states. rev-vdW-DF2's also tested for a magnet, and the other methods have spin only where it found one. Free molecules and solids were relaxed in rev-vdW-DF2 too, in cells and meshes of their own, and each method has one cutoff for them and the slab. Atoms count as bonded within 1.22 times the sum of their covalent radii plus 0.1 Å, and hollows of different stacking aren't told apart. Wavenumbers are with the slab held still, so by the reduced mass the stretch of a bond to one of its atoms is too low, by up to about half where that atom is much the lighter.", "search": "The learned potential PET-MAD relaxed 112 starts, which were made by docking it at random sites. It then tried 64 changes to the lowest. Another learned potential relaxed 144 more starts. DFT relaxed 5 of the proposed structures.", "known_errors": ["Against 9 binding energies of H, O and small molecules on Ru, Rh and Ir, derived from measurements, the mean absolute error was 0.33 eV (29% of the mean size) in rev-vdW-DF2, 0.49 (43%) in r²SCAN+rVV10, 0.33 (29%) in optB88-vdW and 0.29 (25%) in RPBE. In rev-vdW-DF2, all of them were too strong. RPBE's error is mostly that of NH₃ and two alkanes, which it binds too weakly or not at all. In rev-vdW-DF2, 7 differences between them of over 0.2 eV (0.61 on average) were 25% off, and 100% had the right sign. So rev-vdW-DF2 missed our pass mark (0.2 eV and 25%, with differences under 50% off and 85% right in sign). Trends between faces are barely tested. No measured case had a halogen, a precursor or a large ligand, or was on Mo or a compound.", "A random 75 early fragments were searched again, about three times as hard and from another seed. In rev-vdW-DF2 that found a state over 0.1 eV lower (3% of a mean formation energy) in 6 of them, by at most 0.8 eV. The larger ones among them had had about 50 to 65 starts on PET-MAD, where later ones have 112."], "first_starts_that_became_something_else_on_PET-MAD": {"SiICH3* + I*": 32, "SiCH3* + 2 I*": 6, "CH3* + SiI2*": 1}, "formation_energy_eV": {"reaction": "CH4(g) + SiH4(g) + 2 HI(g) → SiI2CH3* + 3.5 H2(g)", "rev-vdW-DF2": -2.66, "r²SCAN+rVV10": -2.79, "optB88-vdW": -2.78, "RPBE": -1.53, "range": "1.26 eV, 52% of their mean size (0.13 eV without RPBE)", "signs": "agree"}, "in_rev-vdW-DF2": {"bonded": "Si to 1 Si", "bonds_to_the_slab_Å": {"Si5–Si(s)": [2.34]}, "own_bonds_Å": {"C1–H2": 1.1, "C1–H3": 1.1, "C1–H4": 1.1, "C1–Si5": 1.87, "Si5–I6": 2.49, "Si5–I7": 2.49}, "bader_charge_e": -0.13, "bader_charges_e": {"C1": -0.72, "H2": 0.04, "H3": 0.03, "H4": 0.03, "Si5": 1.48, "I6": -0.49, "I7": -0.5}, "work_function_eV": {"clean": 4.63, "with_it": 4.65}, "largest_move_of_a_slab_atom_Å": 0.06, "wavenumbers_cm-1": "11 18 19 47 51 88 130 148 170 225 346 350 685 766 770 1224 1387 1392 2938 3019 3036", "poses_and_their_eV_above_it_on_the_structures_mesh": [["Si to 1 Si", 0.0], ["Si to 1 Si", 0.02]], "structure_Å": "C1 0.00 0.00 3.31; H2 0.09 0.12 4.39; H3 -1.05 0.12 3.02; H4 0.33 -1.01 3.02; Si5 1.04 1.27 2.41; I6 0.26 3.55 3.05; I7 3.42 0.99 3.09; Si(s) 1.06 1.21 0.06"}, "run_times": ["a search for a fragment's poses with the learned potential PET-MAD (91 atoms): 445 s on 16 vCPUs (Intel Xeon).", "relaxations with a learned potential, and not DFT (91 atoms): 16 s on one shared H100.", "rev-vdW-DF2 relaxation of a slab, 6 runs (84 to 91 atoms): 26 to 560 s each on 16 vCPUs (AMD EPYC, Intel Xeon).", "rev-vdW-DF2 single point on a slab, with a search for lower electronic states, 3 runs (84 to 91 atoms): 16 to 230 s each on 16 vCPUs (AMD EPYC).", "r²SCAN+rVV10 single point on a slab, with a search for lower electronic states, 2 runs (84 to 91 atoms): 82 to 100 s each on 16 vCPUs (AMD EPYC).", "optB88-vdW single point on a slab, with a search for lower electronic states, 2 runs (84 to 91 atoms): 29 to 40 s each on 16 vCPUs (AMD EPYC).", "RPBE single point on a slab, with a search for lower electronic states, 2 runs (84 to 91 atoms): 19 to 40 s each on 16 vCPUs (AMD EPYC).", "rev-vdW-DF2 force constants of an adsorbate by finite differences in the DFT code, 2 runs (91 atoms): 300 to 646 s each on 16 vCPUs (AMD EPYC, Intel Xeon)."]}